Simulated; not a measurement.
{"formula": "Zr6IrIn2", "space_group": "P-62m", "property": "optical response and colour of a metal", "method": {"name": "r²SCAN", "program": "dft", "known_error": "In our tests on 21 metals, its reflectance near 633 nm missed the measured one by 4 percentage points in the median, but by 19 to 28 in copper, TiN and AuAl₂, and in an earlier test by 38 in VN."}, "notes": ["The spectrum is that of independent particles, without local fields or spin–orbit coupling. The free electrons' damping isn't calculated, but taken as 0.1 eV. The transitions between bands are smeared by 0.1 eV, and their lifetimes, which would smooth peaks and dips, are left out.", "A reflectance is a flat surface's at normal incidence, and the colour is that of its mirror reflection in daylight. They and ε are means over polarisations. The film is free-standing and has that mean ε, and the sunlight is AM1.5G. The sphere is far smaller than the wavelength, and a value for a range is a mean over photon energy.", "These are the figures of the magnetic order that is given, and can change much with that order. The plasma energy and colour can be far off if the moments are false.", "The lowest plasmon is taken as the first energy at which ε₁ rises through zero with an ε₂ under 2, or under 5 if that zero is sharp. The strongest peak of energy loss can lie far higher. Over 8 eV ε₁ often grazes zero, so the plasmon can be many eV wide, and another zero could have counted. Its energy hasn't been tested against measurement."], "caution": "The crystal's structure or ground state is in some doubt; see the notes after the results.", "values": {"unscreened_plasma_energy_of_free_electrons_eV": 3.42, "least_unscreened_plasma_energy_over_polarisations_eV": 2.12, "polarisation_of_plasmon_and_onset": "along c", "lowest_plasmon_eV": 15.31, "interband_onset_eV": null, "reflectance_percent": {"450 nm": 50, "550 nm": 49, "633 nm": 52, "650 nm": 52}, "permittivity_at_633_nm": {"ε1": 2.0, "ε2": 19}, "interband_ε2": {"0.5 eV": 64, "0.75 eV": 37, "1 eV": 28, "1.25 eV": 22, "1.5 eV": 22, "2 eV": 19, "3 eV": 14, "5 eV": 9.2}, "colour_CIELAB": {"L*": 76, "a*": 2, "b*": 0, "C*": 2}, "sunlight_absorbed_by_an_opaque_piece_percent": 45, "daylight_through_a_10_nm_film_percent": 25, "width_of_hyperbolic_range_eV": 0.0, "absorption_of_a_small_sphere_in_water_um2_per_um3": {"400 to 700 nm": 15, "700 to 1350 nm": 5.6}, "mean_interband_ε2_from_800_to_2500_nm": 32}, "structure": {"cell": {"a": 8.176, "c": 3.446}, "sites": [["Zr", "3f", 0.3927, 0, 0], ["Zr", "3g", 0.7486, 0, 0.5], ["Ir", "1a", 0, 0, 0], ["In", "2d", "1/3", "2/3", 0.5]], "relaxed_in": "r²SCAN", "starting_structure": "a guess, made by putting other elements into a known structure and scaling its cell"}, "ground_state": {"method": "r²SCAN", "program": "dft", "energy_above_hull_meV_per_atom": 15, "magnetic_order": "ferromagnetic", "kind_of_order_is_decided_in_this_method": false}, "notes_on_the_results": {"notes": ["The free electrons' plasma energy is 3.42 eV (2.1 across c and 5.1 along c). The plasmon is given for light polarised along c, where the crystal conducts best. That polarisation's ε₁ first rises through zero at 2.11 eV, but with an ε₂ of 17 that is too damped to count as a plasmon. The lowest zero that is sharp, or has little loss, is the plasmon at 15.31 eV.", "For light polarised along c, the ε₂ of the transitions between bands is already over 1 at 0.3 eV, the lowest energy that is looked at, so no onset is given. A clear window, in which it stays under 1 just above the plasmon, is looked for only where the plasmon lies under 5 eV.", "At 633 nm, by axis, ε is 4.0 + 20i across c and −2.2 + 17i along c. Depending on the polarisation, it reflects 51% across c and 54% along c, a contrast of 3 points.", "The absorption of a small sphere of it in water has no strong, clear peak between 0.5 and 5 eV, but rises to 57 μm² per μm³ by 5 eV. The sphere's plasmon needs ε₁ near −3.5 and a small ε₂.", "From 0.76 eV to 2.10 eV, ε₁ is negative for one polarisation and positive for another, and that is the widest of several such stretches. But to count as hyperbolic it has to be larger in size than ε₂ in both, and no such range is 0.05 eV wide. Within that stretch it comes nearest at 1.35 eV, where ε is 6.9 + 22i across c and −7.0 + 22i along c.", "The remaining notes are on the crystal's structure and ground state.", "The magnetic order is undecided, since the lowest states are too close to rank with confidence. DFT often gives a metal weak moments that the real one lacks, so this one's may not be real."]}, "run_times": {"this_property": ["r²SCAN single point with independent-particle optics (9 atoms, 504 k-points, 154 bands, k·p interpolation between the k-points, spin-polarised): 4.2 min on 4 vCPUs (AMD EPYC)."]}}